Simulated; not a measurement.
{"fragment": "I", "formula": "I", "covered_by": "I*, 8 in the cell, or 5.9 a nm²", "face": "Mo₃Si(110)", "about": "Part of a network of reactions for the thermal atomic layer deposition of Mo3Si on itself. The slab was cut from the crystal at rev-vdW-DF2's lattice (a = 4.891 Å), and is 6.7 Å thick, with its lowest 44% of atoms held and Si outermost. In rev-vdW-DF2 it had the lowest surface energy of 15 endings of 5 low-index faces that aren't polar, each in its smallest cell, at chemical potentials midway between those of the film's equilibria with its two neighbouring solids. In rev-vdW-DF2's tests of this slab with Cl, CO and an adatom, a finer k-mesh than the energies' moved an energy of adsorption by up to 0.008 eV (0.5%), a wider cell (where the site was the same) by 0.005 eV (0.3%), and more held layers by 0.05 eV (3.1%), where the percentages are of those energies' mean size.", "method": "Plane-wave PAW DFT in our DFT code. rev-vdW-DF2 made the structures and vibrations, from starts that learned potentials proposed, and r²SCAN+rVV10, optB88-vdW and RPBE are single points on those structures. optB88-vdW is close kin to rev-vdW-DF2, so their agreement shows little. RPBE has no dispersion, so it binds large fragments too weakly, to the slab and to each other. A star marks what is adsorbed. Energies are electronic, with no zero-point energy unless they say so. PET-MAD ran with D3 dispersion. The slab is Mo48Si24, with its lowest 32 atoms held, in a cell of 1.35 nm² by 22.5 Å, with a dipole correction. Its k-mesh is 2×2 shifted for structures and 3×3 shifted for energies, which are extrapolated from a Gaussian smearing of 0.2 eV. Each energy had a search for lower electronic states. rev-vdW-DF2's also tested for a magnet, and the other methods have spin only where it found one. In a bond or a structure the slab's atoms are marked (s) and the layer's (l), and z is from the slab's highest atom under the layer alone. Atoms count as bonded within 1.22 times the sum of their covalent radii plus 0.1 Å, and hollows of different stacking aren't told apart. Wavenumbers are with the slab held still, so by the reduced mass the stretch of a bond to one of its atoms is too low, by up to about half where that atom is much the lighter. The layer is held still too, so the stretch of a heavy atom's bond to one of its light atoms can be several times too low. The layer's copies are spectators, and whatever the equation names is added to them. Every structure has that same count, which stay whole on the slab but are arranged anew, and its energy is taken against the layer alone, as its own search arranged it, which needn't be the lowest way. What is added can squeeze the spectators into the rest of a small cell, which can cost more than on a wide face at this coverage. Only a metal atom that is added, bare or in a complex, may bond to spectators, and not if one of its ligands is their like. Any other bond to one counts as another species, and so as another step. Whether such a layer would form, or last at a process's temperature, isn't tested here.", "the_layer_alone_in_rev-vdW-DF2": {"copies_by_their_bonds": {"I to 1 Mo and 1 Si": 8}}, "known_errors": ["Against 9 binding energies of H, O and small molecules on Ru, Rh and Ir, derived from measurements, the mean absolute error was 0.33 eV (29% of the mean size) in rev-vdW-DF2, 0.49 (43%) in r²SCAN+rVV10, 0.33 (29%) in optB88-vdW and 0.29 (25%) in RPBE. In rev-vdW-DF2, all of them were too strong. RPBE's error is mostly that of NH₃ and two alkanes, which it binds too weakly or not at all. In rev-vdW-DF2, 7 differences between them of over 0.2 eV (0.61 on average) were 25% off, and 100% had the right sign. So rev-vdW-DF2 missed our pass mark (0.2 eV and 25%, with differences under 50% off and 85% right in sign). Trends between faces are barely tested. No measured case had a halogen, a precursor or a large ligand, or was on Mo or a compound.", "That check is of clean faces. Among spectators only two values were checked, water's binding among O on Ru and CO's barrier to burning among O on Rh (with 0.44 of a layer, against the measured 0.5), and the mean absolute error was 0.18 eV (20% of the mean size) in rev-vdW-DF2, 0.33 (37%) in r²SCAN+rVV10, 0.18 (21%) in optB88-vdW and 0.27 (30%) in RPBE. These are too few for a pass.", "A lower arrangement may exist. A fragment that is no step's reactant has seldom had such a start.", "Of 161 random states and tops on covered faces, a search twice as long from another seed found one lower by over 0.1 eV for 29 (18%), by 1.12 eV at most, and only a higher one for 25. It found one for 1 of the 2 that had none.", "In 14 random cases with no spin in the narrower cells, VASP's r²SCAN+rVV10 gave the saddles' heights over their two ends within 0.008 eV of this program's on average (1.0% of their mean size), and 0.04 eV at worst."], "search": "The learned potential PET-MAD relaxed 64 starts, and then 32 changes to the lowest. Some were set aside, as it bonded to a spectator (9 starts). Another learned potential relaxed the lowest again. DFT relaxed 6 of the proposed structures.", "reaction": "I(g) → I*", "its_energy_eV": {"covered": {"rev-vdW-DF2": -1.31, "r²SCAN+rVV10": -1.22, "optB88-vdW": -1.27, "RPBE": -0.45, "range": "0.86 eV, 81% of their mean size (0.09 eV without RPBE)", "signs": "agree"}, "clean": {"rev-vdW-DF2": -2.56, "r²SCAN+rVV10": -2.55, "optB88-vdW": -2.55, "RPBE": -2.02}}, "rise_from_the_clean_face_eV": {"rev-vdW-DF2": 1.25, "r²SCAN+rVV10": 1.33, "optB88-vdW": 1.28, "RPBE": 1.57, "range": "0.32 eV, 24% of their mean size (0.08 eV without RPBE)", "signs": "agree"}, "in_rev-vdW-DF2": {"bonded": "I to 1 Mo and 1 Si", "bonded_on_the_clean_face": "I to 1 Mo and 1 Si", "bonds_to_the_slab_Å": {"I1–Si(s)": [2.56], "I1–Mo(s)": [2.85]}, "bader_charge_e": -0.27, "work_function_eV": {"the_layer_alone": 4.83, "with_it": 4.97}, "wavenumbers_cm-1": "76 85 135", "to_the_nearest_spectators_Å": ["I1–I(l) 3.38", "I1–I(l) 3.70", "I1–I(l) 3.79"], "structure_Å": "I1 0.00 0.00 1.98; Mo(s) -1.14 -0.06 -0.63; Si(s) 1.29 -0.94 -0.03; I(l) -2.59 1.97 2.89; I(l) -1.46 -3.39 2.09; I(l) 2.78 2.56 2.15"}, "run_times": ["a search for a fragment's layers with the learned potential PET-MAD (84 atoms): 1,198 s on 16 vCPUs (AMD EPYC).", "anneals by molecular dynamics, and relaxations with a learned potential, and not DFT, 2 runs (80 to 81 atoms): 72 to 90 s each on one shared H100.", "relaxations with a learned potential, and not DFT, 3 runs (80 to 81 atoms): 1 to 2 s each on one shared H100.", "rev-vdW-DF2 relaxation of a slab in our DFT code, 13 runs (80 to 81 atoms): 48 to 205 s each on 16 vCPUs (AMD EPYC, Intel Xeon).", "rev-vdW-DF2 single point on a slab in our DFT code, with a search for lower electronic states, 5 runs (80 to 81 atoms): 39 to 463 s each on 16 vCPUs (AMD EPYC, Intel Xeon).", "a search for a fragment's poses with the learned potential PET-MAD (73 atoms): 72 s on 16 vCPUs (AMD EPYC).", "a search for a fragment's poses among spectators with the learned potential PET-MAD (81 atoms): 340 s on 16 vCPUs (Intel Xeon).", "r²SCAN+rVV10 single point on a slab in our DFT code, with a search for lower electronic states, 2 runs (80 to 81 atoms): 170 s each on 16 vCPUs (AMD EPYC).", "optB88-vdW single point on a slab in our DFT code, with a search for lower electronic states, 2 runs (80 to 81 atoms): 67 to 84 s each on 16 vCPUs (AMD EPYC).", "RPBE single point on a slab in our DFT code, with a search for lower electronic states, 2 runs (80 to 81 atoms): 40 to 51 s each on 16 vCPUs (AMD EPYC).", "rev-vdW-DF2 force constants of an adsorbate by finite differences in our DFT code (81 atoms): 203 s on 16 vCPUs (Intel Xeon)."]}